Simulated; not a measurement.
{"material": "amorphous Ge₂₀P₁₀Se₅₂Te₁₈", "nominal_atomic_percent": {"Ge": 20.0, "P": 10.0, "Se": 52.0, "Te": 18.0}, "how_its_cells_were_made": "A learned potential (a NEP) cooled 6 melts of about 100 atoms (starting temperature 1200 K) at 0.7 K/ps, under 0.3 GPa, and another, PET-MAD, annealed them. VASP, in r²SCAN+rVV10 without spin, then relaxed each glass's atoms and volume at 0 K. The melts were cooled under a load, which was chosen to bring six trial glasses near their measured densities. So fast a quench leaves more disorder than a real glass has, and the composition may really crystallise or unmix.", "cell": "Number 3 of 6. One cell's values scatter about the glass's.", "atoms_in_the_cell": {"Ge": 20, "P": 10, "Se": 52, "Te": 18}, "structure": {"method": "A learned potential's quench, last relaxed in r²SCAN+rVV10 by our DFT code.", "cubic_cell_side_angstrom": 14.643, "positions_angstrom": {"Ge": [[10.86, 5.55, 13.31], [4.66, 4.28, 5.9], [5.13, 8.94, 11.29], [5.86, 6.01, 13.81], [5.2, 2.49, 0.21], [13.35, 7.2, 9.45], [0.2, 12.44, 7.17], [13.32, 7.46, 12.85], [10.01, 5.59, 9.73], [9.63, 3.32, 7.54], [13.36, 6.97, 3.73], [0.38, 12.63, 0.25], [11.43, 13.16, 8.81], [6.48, 11.36, 2.62], [2.33, 7.34, 13.02], [9.98, 13.76, 11.52], [9.22, 0.12, 6.03], [0.32, 13.52, 3.79], [1.87, 6.44, 4.95], [2.97, 12.26, 1.65]], "P": [[1.67, 4.24, 11.92], [7.61, 9.79, 5.46], [7.23, 9.05, 0.1], [0.72, 4.52, 2.42], [7.24, 13.6, 3.14], [8.6, 13.12, 14.59], [7.23, 8.75, 8.71], [8.16, 0.61, 14.13], [5.62, 2.23, 3.82], [3.81, 3.63, 11.87]], "Se": [[14.01, 12.46, 12.75], [6.72, 10.68, 11.75], [3.13, 9.51, 12.43], [7.5, 6.86, 0.68], [11.27, 7.77, 14.08], [10.39, 4.21, 0.57], [5.97, 6.75, 11.55], [0.43, 7.46, 14.45], [2.38, 13.85, 14.62], [13.59, 13.66, 1.83], [8.37, 1.31, 7.88], [3.91, 2.09, 5.34], [13.79, 8.96, 11.14], [3.25, 2.15, 13.49], [2.75, 13.32, 3.76], [6.83, 3.81, 5.02], [0.41, 14.35, 11.81], [11.47, 3.87, 8.96], [6.05, 0.26, 0.27], [9.32, 13.52, 2.1], [12.86, 6.0, 5.88], [6.77, 3.77, 13.67], [3.65, 6.16, 0.01], [11.83, 8.68, 3.18], [11.6, 0.36, 10.33], [4.18, 6.16, 4.5], [9.53, 1.5, 4.14], [9.09, 5.1, 11.85], [13.3, 11.67, 8.87], [4.43, 3.43, 2.23], [7.78, 10.7, 7.57], [2.03, 13.38, 10.42], [1.26, 10.66, 1.24], [10.83, 7.76, 9.43], [8.06, 4.89, 8.47], [4.94, 8.8, 8.9], [9.7, 11.99, 9.97], [7.67, 13.06, 5.33], [8.34, 10.07, 1.79], [4.0, 13.04, 7.31], [14.04, 11.74, 5.04], [1.89, 6.29, 10.9], [7.92, 0.3, 11.83], [4.97, 11.33, 0.81], [12.85, 5.24, 12.06], [11.26, 13.64, 6.5], [0.47, 2.27, 1.97], [10.72, 13.12, 13.71], [1.87, 7.41, 7.13], [0.93, 4.26, 4.71], [0.89, 7.97, 3.47], [13.14, 5.14, 2.21]], "Te": [[0.61, 2.76, 10.2], [0.69, 0.35, 7.33], [14.2, 1.06, 4.93], [14.42, 8.88, 7.45], [10.49, 7.12, 6.31], [14.13, 2.63, 14.28], [5.3, 10.21, 4.61], [7.36, 7.5, 6.51], [11.47, 2.03, 14.47], [1.28, 4.54, 8.21], [4.31, 14.26, 11.35], [8.69, 9.37, 12.71], [2.31, 11.02, 7.66], [4.09, 4.88, 8.42], [5.61, 12.85, 9.2], [9.92, 7.04, 3.59], [10.88, 3.37, 5.26], [4.41, 2.08, 9.9]]}}, "density": {"method": "The volume that VASP's r²SCAN+rVV10 gave after the learned potential's quench.", "known_error": "It was about 4% under the measured density in 32 chalcogenide glasses and films.", "g_per_cm3": 4.32}, "thermal_conductivity": {"method": "Calculated by the harmonic theory of Allen and Feldman, in r²SCAN+rVV10 without spin, by our plane-wave PAW DFT code. That relaxed the cell's atoms again at its volume, to 0.003 eV/Å, and found its force constants by perturbation theory, at 300 eV and Γ. They were interpolated to 4×4×4 wavevectors, with the long-ranged forces of the Born charges. A mode's diffusivity sums its couplings to the others by the heat flux, and we gave that sum's delta function a Gaussian's standard deviation of 0.39 meV, which is four spacings of the lower half of the modes. The modes have Bose–Einstein statistics, and the structure is frozen at every temperature. Anharmonicity, the long free paths of sound waves, any electrons' heat and a film's interfaces are left out.", "known_error": "It usually reads low, and it failed its check on changes. For about 35 chalcogenide glasses and films at room temperature, it gave a median of about 0.75 of the measured value, and 0.6 to 1.15 for eight in ten. Most bulk selenides read about 0.7, as did Ge₂Sb₂Te₅, the best-measured film, while one laboratory's films and two Te-rich glasses mostly read high. It followed the changes among bulk Ge–Ga–Se glasses, but among like tellurides it did worse than assuming none. Other temperatures are unchecked, and many such glasses soften or crystallise below 600 K.", "at_300_k_w_per_m_k": 0.125, "along_x_y_and_z_at_300_k_w_per_m_k": [0.11, 0.109, 0.157], "by_temperature_w_per_m_k": {"100 K": 0.113, "150 K": 0.12, "200 K": 0.123, "250 K": 0.125, "300 K": 0.125, "400 K": 0.126, "500 K": 0.127, "600 K": 0.127}}, "dielectric_response": {"method": "Perturbation theory in r²SCAN+rVV10 by our DFT code, on one shifted k-point, with the ions' part from the harmonic modes at Γ. One soft mode can dominate that part in a cell.", "known_error": "These weren't checked against measurements, and defect levels in a quenched cell's gap can inflate them. In 99 chalcogenide cells the electronic constant was a median 6% above that of a method in VASP, and the static one 9%.", "electronic_dielectric_constant": 7.68, "static_dielectric_constant": 10.3, "mean_born_charges_e": {"Ge": 2.42, "P": 0.91, "Se": -1.2, "Te": 0.26}}, "run_times": ["r²SCAN+rVV10 relaxation, perturbation theory with a field and Allen–Feldman sums in our DFT code (100 atoms): 1,081 s on 16 vCPUs (AMD EPYC)."]}